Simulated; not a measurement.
{"formula": "Sc2PdGa", "space_group": "Fm-3m", "property": "optical response and colour of a metal", "method": {"name": "r²SCAN", "program": "dft", "known_error": "In our tests on 21 metals, its reflectance near 633 nm missed the measured one by 4 percentage points in the median, but by 19 to 28 in copper, TiN and AuAl₂, and in an earlier test by 38 in VN."}, "notes": ["The spectrum is that of independent particles, without local fields or spin–orbit coupling. The free electrons' damping isn't calculated, but taken as 0.1 eV. The transitions between bands are smeared by 0.1 eV, and their lifetimes, which would smooth peaks and dips, are left out.", "A reflectance is a flat surface's at normal incidence, and the colour is that of its mirror reflection in daylight. They and ε are means over polarisations. The film is free-standing and has that mean ε, and the sunlight is AM1.5G. The sphere is far smaller than the wavelength, and a value for a range is a mean over photon energy.", "The lowest plasmon is taken as the first energy at which ε₁ rises through zero with an ε₂ under 2, or under 5 if that zero is sharp. The strongest peak of energy loss can lie far higher. Over 8 eV ε₁ often grazes zero, so the plasmon can be many eV wide, and another zero could have counted. Its energy hasn't been tested against measurement."], "structure": {"cell": {"a": 6.653}, "sites": [["Sc", "8c", 0.25, 0.25, 0.25], ["Pd", "4a", 0, 0, 0], ["Ga", "4b", 0.5, 0.5, 0.5]], "relaxed_in": "r²SCAN", "starting_structure": "a calculated one from the Alexandria database"}, "values": {"unscreened_plasma_energy_of_free_electrons_eV": 5.47, "lowest_plasmon_eV": 13.28, "interband_onset_eV": null, "reflectance_percent": {"450 nm": 36, "550 nm": 36, "633 nm": 35, "650 nm": 35}, "permittivity_at_633_nm": {"ε1": 2.1, "ε2": 8.2}, "interband_ε2": {"0.5 eV": 15, "0.75 eV": 7.7, "1 eV": 6.3, "1.25 eV": 8.2, "1.5 eV": 8.4, "2 eV": 7.9, "3 eV": 8.7, "5 eV": 13}, "colour_CIELAB": {"L*": 66, "a*": -1, "b*": 0, "C*": 1}, "sunlight_absorbed_by_an_opaque_piece_percent": 48, "daylight_through_a_10_nm_film_percent": 44, "absorption_of_a_small_sphere_in_water_um2_per_um3": {"400 to 700 nm": 18, "700 to 1350 nm": 12}, "mean_interband_ε2_from_800_to_2500_nm": 8.3}, "ground_state": {"method": "r²SCAN", "program": "dft", "energy_above_hull_meV_per_atom": 17, "magnetic_order": "none"}, "notes_on_the_results": {"notes": ["The mean ε₁ first rises through zero at 1.77 eV, but with an ε₂ of 8.4 that is too damped to count as a plasmon. The lowest zero that is sharp, or has little loss, is the plasmon at 13.28 eV.", "Up to 8 eV, the mean ε₂ of the transitions between bands has a local peak of 15 at 4.0 eV. It is already over 1 at 0.3 eV, the lowest energy that is looked at, so no onset is given. A clear window, in which it stays under 1 just above the plasmon, is looked for only where the plasmon lies under 5 eV.", "Between 0.5 and 5 eV, a small sphere of it in water absorbs with its most prominent peak at 3.05 eV, where its cross-section for each volume is 22 μm² per μm³ and ε is 3.9 + 8.5i. By 5 eV that cross-section has risen further, to 41. The sphere's plasmon needs ε₁ near −3.5 and a small ε₂.", "The remaining notes are on the crystal's structure and ground state.", "Another structure of this formula, one from OQMD in space group P4/mmm, lies 12 meV per atom below the crystal."]}, "run_times": {"this_property": ["r²SCAN single point with independent-particle optics (4 atoms, 9×9×9 k-mesh, 65 bands, k·p interpolation between the k-points): 24 s on 4 vCPUs (Intel Xeon)."]}}